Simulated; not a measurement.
{"formula": "Li2AgRhBr6", "space_group": "R3", "property": "band gap", "method": {"name": "HSE06, without phonons or spin–orbit coupling, but for the values that name the coupling", "program": "dft", "known_error": "In our tests on 13 compounds of Ru, Rh or Os without moments, to which it gave under 2.3 eV, HSE06's gap was always wider than the measured one, by 0.35 eV on average."}, "notes": ["HSE06's band edges were sought on its k-mesh, at points where the ground state's bands lie at or near their edges, and where its own levels pointed to a narrower gap. So a place that symmetry doesn't fix is usually taken from those bands, and is only rough.", "Coordinates of k are in the reciprocal axes of the conventional cell."], "structure": {"cell": {"a": 6.709, "c": 18.409}, "sites": [["Li", "3a", 0, 0, 0], ["Li", "3a", 0, 0, 0.4853], ["Ag", "3a", 0, 0, 0.185], ["Rh", "3a", 0, 0, 0.6732], ["Br", "9b", 0.0142, 0.363, 0.4168], ["Br", "9b", 0.0117, 0.7074, 0.5918]], "relaxed_in": "r²SCAN", "starting_structure": "a calculated one from the Alexandria database"}, "values": {"band_gap_eV": 2.47, "gap_type": "indirect", "valence_top_at": "near k = (0.5, −0.22, 0.72)", "conduction_bottom_at": "zone-boundary point k = (0, 0.5, 1)", "least_direct_gap_eV": 2.54, "least_direct_gap_at": "near k = (0.42, −0.27, 0.99)", "band_gap_with_spin_orbit_eV": 2.4}, "ground_state": {"method": "r²SCAN", "program": "dft", "energy_above_hull_meV_per_atom": 40, "band_gap_eV": 1.5, "magnetic_order": "none"}, "notes_on_the_results": {"notes": ["The gap with spin–orbit coupling is HSE06's, less the 0.07 eV that the coupling takes from the gap in r²SCAN on this structure."]}, "run_times": {"this_property": ["HSE06 single point with band energies (10 atoms, 50 k-points, bands at 5 k-points): 12 s on 16 vCPUs (AMD EPYC).", "r²SCAN+SOC single point with band energies (10 atoms, 50 k-points, with a search for the band edges over many further k-points): 28 s on 16 vCPUs (Intel Xeon).", "Together these used 11 vCPU-minutes.", "Of these, the runs added for a study of the band edges with spin–orbit coupling (methods run: r²SCAN+SOC) used 7.5 vCPU-minutes.", "A calculation may also rest on runs that weren't added for it."]}}